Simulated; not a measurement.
{"what": "the N 1s, Al 2p and O 1s XPS lines at a defect", "defect": "a vacancy of O", "passivant": "N", "place": "5.2 Å into the amorphous Al₂O₃ from interface 1, amorphous InGaZn₄O₇ under amorphous Al₂O₃", "stack": "amorphous Al₂O₃ on amorphous InGaZn₄O₇", "model": "The clean cell has 273 atoms and is 11.0 × 11.0 Å in the plane. It repeats 14 Å of amorphous InGaZn₄O₇ and 11 Å of amorphous Al₂O₃, with no vacuum. The periodic stack has 14 Å of amorphous InGaZn₄O₇ and 11 Å of amorphous Al₂O₃, with two abrupt interfaces and no hydrogen. Both glasses were melted and quenched together, with walls to keep their cations from mixing, on the learned potential NEP89, and then annealed on the learned potential PET-MAD, while a restraint kept the layers from polarising along the normal. This one was chosen from 10 that r²SCAN relaxed, by their energies, gaps, built-in fields and odd coordinations. r²SCAN aged it by keeping whichever of 490 local disturbances lowered it, and relaxed its atoms and its period at a fixed area. The disorder of so small a cell leaves a built-in field of about 0.6 V/nm in the amorphous Al₂O₃, in r²SCAN. It is one model of many possible local structures.", "method": "XPS binding energies by ΔSCF in VASP 6.6.1, with plane waves to 420 eV and PAW potentials, in the screened hybrid HSE06, the meta-GGA r²SCAN and the GGA PBEsol, each self-consistent. A binding energy is the total energy with one core electron taken from one atom, less the ground state's, with the atoms held. The valence electrons relax about the hole. The hole is spherical and has no spin, and the other core electrons are frozen, so there are no multiplets, spin–orbit splittings, satellites or widths. The structures were relaxed beforehand in our DFT code's HSE06. The runs have the one k-point (¼, ¼, ¼). The electron leaves the cell, and the hole's periodic images are removed by this study's own solution of Komsa and Pasquarello's model, with the layers' calculated optical permittivities. That leaves a lone hole at its nearest interface, with the thick layer on each side going on for ever, and with any layer of under 8.5 Å between them as it is. No layer has free carriers. The defect has the lowest form that a search found near its site, from starts that were built by rule or proposed by learned potentials. It's named as it was built, and its bonds show what it became. Only a few of the added and near atoms have a hole. Most near ones were picked for a bond to an added atom or for the largest change of their potential in our DFT code, so they aren't typical. Each charge has the spin that a search for lower electronic states found in our DFT code, and keeps it with the hole. Of the charges that stayed at the defect, those given are up to three that HSE06 has lowest as the Fermi level crosses the upper half of the gap of amorphous InGaZn₄O₇, with the one at its top, and the neutral one of a bare O vacancy. None under −4 was tried, and those over +4 only for some impurities and added protons. The defect's own images are removed by that model too, with static permittivities, and its cell is lined up with the clean stack at the far atoms. The PAW files are Al_GW, Ga_d, In_d, N, O and Zn. VASP's warning from BRMIX comes once, as a charged cell's run starts from neutral atoms' densities, and is harmless there. Where mixing didn't settle, a run went on by direct minimisation, and any error from FEXCP is that first try's.", "known_errors": "Against measurements, this study's HSE06 values (r²SCAN's at metals) were off on average by 0.32 eV (28.4%) in 55 shifts of atoms at interfaces or defects (with the right sign in 50 of the 51 of 0.3 eV or more), 0.33 eV (12.1%) in 16 shifts between layers (with the right sign in 16 of the 16 of 0.3 eV or more) and 0.42 eV (42% of a typical shift of 1 eV) in 38 lines counted from another element's or from a metal's Fermi level. Our marks are 25% with nine right signs in ten for each of the first two groups, and 0.5 eV for the third. By those, the first misses. Without GeO₂'s values, whose miss led us to change Ge's PAW file, the first group was 0.29 eV (26.6%) off, and the first misses. 49 more measured values have no calculated one. A measured peak's assignment to a bonding is itself often inferred, and some were measured on another shell, as Ga's and Ge's 3d. Of the shifts in the first two groups, O's 12 were 0.50 eV (32.1%) off. As a test of the frozen core, HSE06's shifts between gas molecules were set against all-electron ΔSCF in PySCF: N 1s was, on average over 5 shifts, 0.07 eV (2%) off; Al 2p was, on average over 2 shifts, 0.15 eV (12%) off; O 1s was, on average over 15 shifts, 0.02 eV (1%) off. In r²SCAN, a cell of twice the area moved six shifts in three clean stacks by up to 0.04 eV (4% of a shift of 1 eV), and a 4 × 4 mesh of k-points by up to 0.01. A shift between two layers includes this model's interface dipole. Its error can only be judged from the band offsets, which have the functional's own error too. Over this study's defects the size checks average 0.02, 0.03 and 0.07 eV at charges 0, ±1 and ±2 (about 9, 3 and 6% of the initial-state changes), though far-reaching forms have none. At ±3 and ±4, where few have one, the correction for the defect's images averages 0.4 eV (25%). No higher charge has one, so those are the least sure. ", "notes": ["A hole and its periodic images can pull an empty level under the filled ones, and the lowest state then has electrons in that level, which sudden photoemission need not put there. Where that happened or was likely, or the run didn't settle, the value is instead that of the state which direct minimisation reaches from the ground state's orbitals, with no empty bands, of which VASP warns. That is so in r²SCAN and PBEsol for N274 in charge +1, and in PBEsol for O243 in charge +1."], "conventions": "A shift is positive where the binding energy is higher, and counts from a layer's mean line in the clean stack: Al 2p and O 1s from that of the amorphous Al₂O₃ and O 1s from that of the amorphous InGaZn₄O₇. A mean line is that of the layer's regular inner atoms, with their mean initial state and the mean screening of up to three of them. A shift's initial-state part is that of the core's Kohn–Sham level in the ground state, and its final-state part is the rest, which comes from how the hole is screened. Where both layers have an element, each atom's shift counts from the layer in which it lies. No shift between the two layers is given, since this model's interface dipole is probably far from a real stack's. Each binding energy is calculated as a difference from the same line in a gas, and put on an absolute scale by the measured N 1s at 405.56 eV in NH₃ (as given in Huang, J. Chem. Theory Comput., 20, 7990, 2024), Al 2p at 79.33 eV in Al(C₅H₇O₂)₃ (as given in Schaaf, Lawrence Berkeley Laboratory preprint LBL-4176, 1975, on an old scale that is probably about 0.2 eV low) and O 1s at 539.9 eV in H₂O (as given in Huang, J. Chem. Theory Comput., 20, 7990, 2024). A shift uses no measured value. The valence edge of amorphous InGaZn₄O₇ is its bulk's, at the layer's middle in the clean stack, in each functional's own bands, and a crystal's includes spin–orbit coupling. Its distance from this cell's last filled level is our DFT code's, with r²SCAN's for PBEsol. A measurement from the Fermi level is higher by that level's height over the edge. An IAO charge is an atom's charge in our DFT code's intrinsic atomic orbitals, in HSE06, without the hole. Atoms keep their numbers in the clean stack. A depth counts from the plane that divides two layers, which an interface's own atoms can lie on either side of. Interface 1 is amorphous InGaZn₄O₇ under amorphous Al₂O₃. Interface 2 is amorphous InGaZn₄O₇ over amorphous Al₂O₃. Added atoms follow the last. A change is an atom's binding energy with the defect, less its own in the clean stack. Places in Å count from the defect's centre, with z across the layers.", "mean_lines_of_the_clean_stack": [{"line": "O 1s", "layer": "amorphous InGaZn₄O₇", "inner_atoms": 42, "of_which_a_hole_counts_in_the_mean": 3, "shift_eV": "the zero", "O 1s binding energy from the valence edge of amorphous InGaZn₄O₇, eV": {"HSE06": 527.95, "r²SCAN": 528.76, "PBEsol": 529.07}, "standard_deviation_of_their_initial_state_shifts_in_PBEsol_eV": 0.35, "slope_of_the_layer's_initial_state_shifts_along_z_in_PBEsol_eV_per_nm": -0.35, "part of the line that is screening by the other layers, in the continuum model, eV": 0.03}, {"line": "Al 2p", "layer": "amorphous Al₂O₃", "inner_atoms": 26, "of_which_a_hole_counts_in_the_mean": 3, "shift_eV": "the zero", "Al 2p binding energy on a scale that puts the mean O 1s line of the amorphous Al₂O₃ at 531 eV, eV": {"HSE06": 74.61, "r²SCAN": 74.56, "PBEsol": 74.47}, "standard_deviation_of_their_initial_state_shifts_in_PBEsol_eV": 0.28, "slope_of_the_layer's_initial_state_shifts_along_z_in_PBEsol_eV_per_nm": 0.39, "part of the line that is screening by the other layers, in the continuum model, eV": -0.05}, {"line": "O 1s", "layer": "amorphous Al₂O₃", "inner_atoms": 34, "of_which_a_hole_counts_in_the_mean": 3, "shift_eV": "the zero", "standard_deviation_of_their_initial_state_shifts_in_PBEsol_eV": 0.35, "slope_of_the_layer's_initial_state_shifts_along_z_in_PBEsol_eV_per_nm": 0.39, "part of the line that is screening by the other layers, in the continuum model, eV": -0.05}], "the_same_atoms_in_the_clean_stack": [{"atom": "Al160", "place": "5.2 Å into the amorphous Al₂O₃ from interface 1", "bonds_angstrom": {"O134": 1.762, "O220": 1.77, "O250": 1.773, "O268": 1.774}, "iao_charge": 1.37, "Al 2p shift, eV": {"HSE06": 0.23, "r²SCAN": 0.21, "PBEsol": 0.23}, "parts_of_PBEsol's_shift_eV": {"initial_state": 0.19, "final_state": 0.04}}, {"atom": "O243", "place": "5.0 Å into the amorphous Al₂O₃ from interface 1", "bonds_angstrom": {"Al171": 1.769, "Al174": 1.802, "Al194": 1.923}, "bond_angles_degrees": [98, 128, 128], "iao_charge": -0.89, "O 1s shift, eV": {"HSE06": -0.36, "r²SCAN": -0.36, "PBEsol": -0.34}, "parts_of_PBEsol's_shift_eV": {"initial_state": -0.37, "final_state": 0.03}}], "with_the_defect": [{"charge": "+1", "net_spin_moment_mu_B": 0, "Fermi levels at which our DFT code's HSE06 has it lowest of the charges that stayed at the defect, in eV over the valence edge of amorphous InGaZn₄O₇ where that layer comes nearest, in a gap of 2.47 eV": [1.17, 2.07], "place": "5.3 Å into the amorphous Al₂O₃ from interface 1", "new_bonds_angstrom": {"Al160–N274": 1.89, "Al174–N274": 1.9, "Al190–N274": 1.96, "O243–N274": 1.54}, "broken_bonds_angstrom": {"Al194–O243": 3.07}, "atoms_with_a_hole": [{"atom": "N274", "which": "added", "place": "5.3 Å into the amorphous Al₂O₃ from interface 1", "bonds_angstrom": {"O243": 1.54, "Al160": 1.891, "Al174": 1.897, "Al190": 1.956}, "iao_charge": -0.67, "N 1s binding energy on a scale that puts the mean O 1s line of the amorphous Al₂O₃ at 531 eV, eV": {"HSE06": 399.26, "r²SCAN": 399.07, "PBEsol": 399.07}}, {"atom": "Al160", "which": "bonded to the added N", "place": "5.2 Å into the amorphous Al₂O₃ from interface 1", "bonds_angstrom": {"O134": 1.758, "O220": 1.777, "O268": 1.778, "N274": 1.891}, "iao_charge": 1.34, "Al 2p shift, eV": {"HSE06": 0.34, "r²SCAN": 0.3, "PBEsol": 0.3}, "parts_of_PBEsol's_shift_eV": {"initial_state": 0.37, "final_state": -0.07}, "change_eV": {"HSE06": 0.11, "r²SCAN": 0.09, "PBEsol": 0.07}, "parts_of_PBEsol's_change_eV": {"initial_state": 0.18, "final_state": -0.11}}, {"atom": "O243", "which": "bonded to the added N", "place": "5.1 Å into the amorphous Al₂O₃ from interface 1", "bonds_angstrom": {"N274": 1.54, "Al171": 1.766, "Al174": 1.845}, "bond_angles_degrees": [67, 108, 165], "iao_charge": -0.57, "O 1s shift, eV": {"HSE06": 1.96, "r²SCAN": 1.87, "PBEsol": 1.85}, "parts_of_PBEsol's_shift_eV": {"initial_state": 2.15, "final_state": -0.3}, "change_eV": {"HSE06": 2.32, "r²SCAN": 2.23, "PBEsol": 2.19}, "parts_of_PBEsol's_change_eV": {"initial_state": 2.52, "final_state": -0.33}}], "near_atoms_angstrom": {"N274": [0.0, 0.0, 0.0], "O243": [0.12, -1.53, -0.16], "Al160": [-1.86, 0.34, -0.09], "Al174": [0.97, -0.61, -1.51], "Al190": [1.0, 0.38, 1.64], "O272": [0.09, -0.97, 2.41], "Al171": [-0.34, -2.28, 1.38], "O220": [-1.83, 1.54, -1.4], "O73": [0.99, 2.34, -1.14], "O263": [0.73, 2.11, 1.77], "O196": [2.62, -0.21, 1.21], "O213": [0.23, 0.23, -2.9], "Al162": [-0.31, 1.81, -2.28], "O246": [2.63, 0.07, -1.68], "O268": [-2.73, 0.43, 1.45], "O134": [-2.99, -0.95, -0.49], "Al183": [0.56, 3.15, 0.36]}, "PBEsol's initial-state changes of the near atoms' lines, with no hole, eV": {"O243 1s": 2.52, "Al160 2p": 0.18, "Al174 2p": 0.47, "Al190 2p": 0.03, "O272 1s": 0.18, "Al171 2p": 0.27, "O220 1s": 0.38, "O73 1s": 0.42, "O263 1s": 0.2, "O196 1s": 0.25, "O213 1s": 0.42, "Al162 2p": 0.35, "O246 1s": 0.47, "O268 1s": 0.18, "O134 1s": 0.22, "Al183 2p": 0.36}}, {"charge": "−1", "net_spin_moment_mu_B": 0, "Fermi levels at which our DFT code's HSE06 has it lowest of the charges that stayed at the defect, in eV over the valence edge of amorphous InGaZn₄O₇ where that layer comes nearest, in a gap of 2.47 eV": [2.08, 2.47], "place": "5.3 Å into the amorphous Al₂O₃ from interface 1", "new_bonds_angstrom": {"Al160–N274": 1.78, "Al171–N274": 2.14, "Al174–N274": 1.87, "Al190–N274": 1.84}, "atoms_with_a_hole": [{"atom": "N274", "which": "added", "place": "5.3 Å into the amorphous Al₂O₃ from interface 1", "bonds_angstrom": {"Al160": 1.778, "Al190": 1.843, "Al174": 1.872, "Al171": 2.14}, "iao_charge": -1.14, "N 1s binding energy on a scale that puts the mean O 1s line of the amorphous Al₂O₃ at 531 eV, eV": {"HSE06": 395.57, "r²SCAN": 395.47, "PBEsol": 395.68}}, {"atom": "Al160", "which": "bonded to the added N", "place": "5.1 Å into the amorphous Al₂O₃ from interface 1", "bonds_angstrom": {"O134": 1.77, "N274": 1.778, "O268": 1.792, "O220": 1.794}, "iao_charge": 1.29, "Al 2p shift, eV": {"HSE06": -1.09, "r²SCAN": -1.1, "PBEsol": -0.99}, "parts_of_PBEsol's_shift_eV": {"initial_state": -0.91, "final_state": -0.08}, "change_eV": {"HSE06": -1.32, "r²SCAN": -1.31, "PBEsol": -1.22}, "parts_of_PBEsol's_change_eV": {"initial_state": -1.1, "final_state": -0.12}}, {"atom": "O243", "which": "2.5 Å from the defect's centre", "place": "5.0 Å into the amorphous Al₂O₃ from interface 1", "bonds_angstrom": {"Al174": 1.827, "Al194": 1.829, "Al171": 1.83}, "bond_angles_degrees": [99, 106, 131], "iao_charge": -0.91, "O 1s shift, eV": {"HSE06": -1.58, "r²SCAN": -1.57, "PBEsol": -1.46}, "parts_of_PBEsol's_shift_eV": {"initial_state": -1.42, "final_state": -0.04}, "change_eV": {"HSE06": -1.22, "r²SCAN": -1.21, "PBEsol": -1.13}, "parts_of_PBEsol's_change_eV": {"initial_state": -1.05, "final_state": -0.08}}], "near_atoms_angstrom": {"N274": [0.0, 0.0, 0.0], "Al160": [-1.71, 0.48, -0.14], "Al190": [1.06, 0.58, 1.4], "Al174": [1.11, -0.59, -1.39], "Al171": [0.1, -1.87, 1.04], "O243": [1.32, -2.05, -0.31], "O272": [0.44, -0.77, 2.4], "O220": [-1.71, 1.74, -1.41], "O213": [0.39, 0.42, -2.87], "Al162": [-0.15, 1.98, -2.22], "O73": [1.16, 2.55, -1.12], "O268": [-2.6, 0.66, 1.41], "O196": [2.76, 0.12, 1.23], "O263": [0.9, 2.31, 1.76], "O134": [-2.95, -0.71, -0.57], "O246": [2.76, 0.25, -1.65], "O133": [-1.65, -2.35, 1.57]}, "PBEsol's initial-state changes of the near atoms' lines, with no hole, eV": {"Al160 2p": -1.1, "Al190 2p": -0.88, "Al174 2p": -0.88, "Al171 2p": -0.4, "O243 1s": -1.05, "O272 1s": -0.8, "O220 1s": -0.36, "O213 1s": -0.44, "Al162 2p": -0.31, "O73 1s": -0.19, "O268 1s": -0.46, "O196 1s": -0.5, "O263 1s": -0.33, "O134 1s": -0.44, "O246 1s": -0.31, "O133 1s": -0.47}}], "agreement_of_the_functionals_on_the_changes": {"margin": 0.1, "all methods": {"on_each_atom's_sign": {"agree": 3, "disagree": 0, "too_close_to_tell": 1}, "on_each_pair's_order": {"agree": 5, "disagree": 0, "too_close_to_tell": 1}}, "r²SCAN against HSE06": {"on_each_atom's_sign": {"agree": 3, "disagree": 0, "too_close_to_tell": 1}, "on_each_pair's_order": {"agree": 5, "disagree": 0, "too_close_to_tell": 1}, "mean_difference": -0.0225, "mean_absolute_difference_as_percent_of_the_mean_size": 2.6, "mean_absolute_difference_in_changes_between_atoms_as_percent_of_their_mean_size": 2.7}, "PBEsol against HSE06": {"on_each_atom's_sign": {"agree": 3, "disagree": 0, "too_close_to_tell": 1}, "on_each_pair's_order": {"agree": 5, "disagree": 0, "too_close_to_tell": 1}, "mean_difference": 0.005, "mean_absolute_difference_as_percent_of_the_mean_size": 7.2, "mean_absolute_difference_in_changes_between_atoms_as_percent_of_their_mean_size": 6.7}}, "median minutes for one hole on 32 CPUs, with each functional starting from the last one's orbitals": {"PBEsol": 5.3, "r²SCAN": 5.0, "HSE06": 52.9}, "run_times": ["single points of the ground state in VASP, in PBEsol, then r²SCAN, then HSE06, 3 runs (273 atoms): 3,855 to 5,150 s each on 32 vCPUs (AMD EPYC, Intel Xeon).", "single points with a core hole in VASP, in PBEsol, then r²SCAN, then HSE06, 15 runs (273 atoms): 2,513 to 10,407 s each on 32 vCPUs (AMD EPYC, Intel Xeon).", "single points with a core hole and no empty bands in VASP, from PBEsol's ground state, in PBEsol, then r²SCAN (273 atoms): 778 s on 32 vCPUs (Intel Xeon).", "single points with a core hole and no empty bands in VASP, from PBEsol's ground state, in PBEsol (273 atoms): 573 s on 32 vCPUs (AMD EPYC)."]}